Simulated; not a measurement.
{"formula": "K3Tb2ErS6", "space_group": "C2/m", "property": "orbital make-up of the electronic states", "method": {"name": "r²SCAN+rVV10, with Löwdin's projections of the states", "program": "our DFT code", "known_error": "In our tests on 61 crystals, our DFT code and VASP agreed within 0.05 eV on a centre and 1 point on a share nine times in ten, but another choice of orbitals often changes a share by 10 to 60% of itself, and typically moves a centre by 0.1 eV, or by 0.3 for an early metal's d and 0.7 for a metal's p."}, "notes": ["Our DFT code projects the states on free atoms' orbitals, made orthogonal by Löwdin's method, and our own script averages over energy, so counts and shares are approximate.", "A shell's centre is the mean energy of the middle 80% of its filled states, over all its element's atoms, and its marks are the means around their 10% and 90% points. Its count includes its share of the bonds, so a formally empty shell has one too.", "Energies are from the valence-band top, and states are counted down to −17 eV. A shell may have gaps between its marks, so its centre is a mean and needn't be a level. Weight in a distant band can pull a mark far out, and the centre too.", "The shares of the highest filled and the lowest empty state are means over any states that are degenerate with them. Those within 0.3 eV can differ, since a flatter band nearby can outweigh that state.", "The rest of the states lies in shells that aren't named, such as most elements' outer s, or in no orbital, as between the atoms. Most metals' empty p shells aren't projected on, so their neighbours' counts and shares take in part of that weight.", "The d shells of Tb and Er are wide enough to take in part of the neighbours' states, so their weight in the filled states can be too high.", "The remaining notes are on the crystal's structure and ground state.", "Tb and Er are calculated as trivalent, with their 4f electrons held in the core, so those moments and levels are left out. Their PAW files are pslibrary's, regenerated with an added f projector that was set by agreement with VASP.", "The gap in r²SCAN+rVV10 is usually too narrow, but the 4f levels that are left out, above all Pr's and Tb's, can really lie inside a wide gap, and make the real one narrower still."], "structure": {"cell": {"a": 6.958, "b": 12.053, "c": 7.628, "beta": 107.71}, "sites": [["K", "2a", 0, 0, 0], ["K", "4g", 0, 0.3328, 0], ["Tb", "4h", 0, 0.1666, 0.5], ["Er", "2d", 0, 0.5, 0.5], ["S", "4i", 0.2383, 0, 0.7043], ["S", "8j", 0.233, 0.3351, 0.7041]], "relaxed_in": "r²SCAN+rVV10", "starting_structure": "a calculated one from the Alexandria database"}, "values": {"filled_shells": {"K 3p": {"electrons_per_atom": 6.0, "centre_eV": -12.74, "lower_mark_eV": -12.9, "upper_mark_eV": -12.4}, "Tb 5d": {"electrons_per_atom": 1.8, "centre_eV": null, "lower_mark_eV": null, "upper_mark_eV": -1.2}, "Er 5d": {"electrons_per_atom": 1.8, "centre_eV": null, "lower_mark_eV": null, "upper_mark_eV": -1.2}, "S 3p": {"electrons_per_atom": 4.9, "centre_eV": -1.47, "lower_mark_eV": -2.6, "upper_mark_eV": -0.5}}, "shares_within_0.3_eV_of_the_valence_band_top_percent": {"S 3p": 96, "Tb 5d": 1, "Er 5d": 1, "the rest": 2}, "shares_within_0.3_eV_of_the_conduction_band_bottom_percent": {"Tb 5d": 52, "Er 5d": 22, "S 3p": 8, "the rest": 18}, "shares_of_the_highest_filled_state_percent": {"S 3p": 99, "the rest": 1}, "shares_of_the_lowest_empty_state_percent": {"Tb 5d": 52, "Er 5d": 22, "S 3p": 7, "the rest": 19}}, "ground_state": {"method": "r²SCAN+rVV10", "program": "our DFT code", "energy_above_hull_meV_per_atom": 1, "magnetic_order_without_4f_moments": "none"}, "notes_on_the_results": {"notes": ["Part of Tb 5d lies far down, among the s bands, which pull its lower mark down to −11.1 eV, and can pull its centre too, which comes out at −2.88 eV, so neither is given as a value.", "Part of Er 5d lies far down, among the s bands, which pull its lower mark down to −11.1 eV, and can pull its centre too, which comes out at −2.97 eV, so neither is given as a value.", "The highest energy at which K 3p holds most of the states is −12.57 eV, and the next band begins 0.65 eV above that."]}, "run_times": {"this_property": ["Our DFT code, r²SCAN+rVV10 single point with density of states (12 atoms, 100 k-points, 800-point k-mesh for the density of states): 47 s on 16 vCPUs (Intel Xeon)."]}}